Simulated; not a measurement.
{"formula": "CoRh2Ir", "space_group": "I4/mmm", "property": "relaxed structure and formation energy", "method": {"name": "r²SCAN", "program": "dft", "known_error": "On magnetic metals in our tests, it missed measured formation enthalpies by 0.08 eV per atom and volumes by 2% on average. Its competing phases and elements may have used any of our builds. Put on one zero, their energies agreed within 0.13 meV per atom in nine of ten, but about one magnetic run in fifty ended in another state."}, "notes": ["A learned potential took the relaxation's first steps, and DFT finished it. No distortion of lower symmetry was looked for, except any that an order of spins or orbitals brings, so the crystal may be unstable against one.", "The values with spin–orbit coupling rest on a further run, with no atom moved and the spins started along c. All the others leave it out.", "The hull is built from a list of measured and predicted phases of these elements, in the same method. Most of those were relaxed by a learned potential and then loosely by DFT, which in a few left the potential's cell as it was.", "In our tests the cohesive energies of 22 transition metals missed by 0.4 eV per atom on average, and a compound carries its elements' errors in proportion.", "The states at the Fermi level are averaged over about 0.1 eV.", "The formation energy is relative to ferromagnetic fcc Co (lower in r²SCAN than its usual form), fcc Rh and fcc Ir.", "Our list of phases has no other structure of this formula, so none was compared.", "r²SCAN puts the magnetic metals Cr, Fe and Co too low in energy beside many of their compounds, so one that has been made can seem unstable, most of all where that element is among its competing phases. In our tests, the formation energies of CoSb, Co₂P, Zr₂Co, HfCo₂, FeGe, FeSi and Cr₃Si lay about 0.1 to 0.2 eV per atom above measured ones, but those of Pt's alloys with Cr or Fe (CrPt₃, FePt, FePt₃ and Fe₃Pt) lay about as far below.", "r²SCAN can give a metal moments that are too large, or that the real one lacks, and can choose the wrong order."], "caution": "Some of these results are doubtful; see the notes after them.", "structure": {"cell": {"a": 3.756, "c": 7.524}, "sites": [["Co", "2a", 0, 0, 0], ["Rh", "4d", 0, 0.5, 0.25], ["Ir", "2b", 0, 0, 0.5]], "relaxed_in": "r²SCAN", "before_relaxation": {"source": "a calculated one from the Alexandria database", "space_group": "I4/mmm", "cell": {"a": 3.775, "c": 7.602}, "sites": [["Co", "2a", 0, 0, 0], ["Rh", "4d", 0, 0.5, 0.25], ["Ir", "2b", 0, 0, 0.5]]}}, "values": {"formation_energy_eV_per_atom": 0.013, "energy_above_hull_meV_per_atom": 41, "cohesive_energy_eV_per_atom": 5.67, "band_gap_eV": 0.0, "states_at_fermi_level_per_eV_per_atom": 0.89, "unenhanced_sommerfeld_coefficient_mJ_per_K2_per_mol_of_atoms": 2.09, "density_g_per_cm3": 14.3, "volume_Å3_per_atom": 13.27, "magnetic_order": "antiferromagnetic", "kind_of_order_is_decided_in_this_method": true, "net_moment_μB_per_formula_unit": 0.0, "formation_energy_with_spin_orbit_eV_per_atom": 0.009, "band_gap_with_spin_orbit_eV": 0.0, "states_at_fermi_level_with_spin_orbit_per_eV_per_atom": 0.92, "dimensions_of_bonding": 3, "is_polar": false, "nearest_neighbours_Å": {"Co–Ir": 2.66, "Rh–Rh": 2.66}, "neighbours": {"Co": "4 Ir at 2.66 Å and 8 Rh at 2.66 Å [cuboctahedron]", "Rh": "4 Rh at 2.66 Å, 4 Co at 2.66 Å and 4 Ir at 2.66 Å [cuboctahedron]", "Ir": "4 Co at 2.66 Å and 8 Rh at 2.66 Å [cuboctahedron]"}, "shortest_distances_of_other_pairs_Å": {"Co–Co": 3.76, "Ir–Ir": 3.76}, "lowest_mixture_of_other_formulas": [{"formula": "Co7Rh6", "space_group": "R-3m", "share_of_atoms": 0.464, "formation_energy_eV_per_atom": -0.029, "structure_is_from": "our own calculations"}, {"formula": "Rh4Ir5", "space_group": "I4/mmm", "share_of_atoms": 0.321, "formation_energy_eV_per_atom": -0.028, "structure_is_from": "OQMD"}, {"formula": "Rh2Ir", "space_group": "Immm", "share_of_atoms": 0.214, "formation_energy_eV_per_atom": -0.025, "structure_is_from": "Alexandria"}], "energy_above_that_mixture_meV_per_atom": 41}, "notes_on_the_results": {"notes": ["In its magnetic order, a distortion strains the crystal by up to 0.3% and shifts atoms by up to 0.01 Å, which is averaged out in the structure that is given."]}, "run_times": {"relaxation_and_ground_state": ["The learned potential PET-OMat, first guess at the structure, which DFT may not use (4 atoms): 11 s on 4 vCPUs (AMD EPYC).", "r²SCAN single point, 6 runs: from 6 s (4 atoms, 200 k-points, spin-polarised) to 29 s (8 atoms, 432 k-points, spin-polarised, light settings) on 4 vCPUs (AMD EPYC), summing to 88 s.", "r²SCAN single point, 7 runs (spin-polarised): from 12 s (8 atoms, 512 k-points, light settings) to 25 s (8 atoms, 882 k-points) on 16 vCPUs (AMD EPYC), summing to 2.2 min.", "r²SCAN relaxation (4 atoms, 800 k-points, spin-polarised, 4 steps): 20 s on 4 vCPUs (AMD EPYC).", "r²SCAN relaxation, 4 runs (spin-polarised): from 16 s (4 atoms, 3,888 k-points, 4 steps) to 26 s (8 atoms, 400 k-points, 8 steps) on 16 vCPUs (AMD EPYC), summing to 83 s.", "r²SCAN single point with band energies (8 atoms, 882 k-points, bands at 614 k-points, spin-polarised): 32 s on 16 vCPUs (AMD EPYC).", "r²SCAN single point with density of states (8 atoms, 192 k-points, 1,536-point k-mesh for the density of states, spin-polarised): 24 s on 16 vCPUs (AMD EPYC).", "r²SCAN+SOC single point with density of states (8 atoms, 192 k-points, 1,536-point k-mesh for the density of states): 59 s on 16 vCPUs (AMD EPYC).", "Together these used 96 vCPU-minutes."]}}